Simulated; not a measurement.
{"formula": "Tb2O2Te", "space_group": "I4/mmm", "property": "effective masses", "method": {"name": "r²SCAN without spin–orbit coupling or phonons, as the bare bands' conductivity masses, averaged over each edge's carriers at 300 K", "program": "Our DFT code and BoltzTraP2 26.3.1", "known_error": "We have no test with 4f electrons in the core, and in our tests against HSE06 with spin–orbit coupling, r²SCAN's mean masses were 8% off for the electrons of 12 semiconductors and 13% off for the holes of nine, which were mostly too light."}, "notes": ["A carrier's mass is the harmonic mean over directions.", "The distance to the next band is the least at one k-point, among the states within 0.1 eV of the edge.", "Spin–orbit coupling on its heavy atoms can change the masses markedly.", "Real 4f levels, which are left out, can lie within the gap, and then take the place of a band edge.", "Values are capped at 50 mₑ. A heavier mass is only rough, and the interpolation's noise can make it far too light.", "Coordinates of k are in the reciprocal axes of the conventional cell.", "The remaining notes are on the crystal's structure and ground state.", "Tb is calculated as trivalent, with its 4f electrons held in the core, so their moment and levels are left out. Its PAW file is pslibrary's, regenerated with an added f projector that was set by agreement with VASP.", "The gap in r²SCAN is typically 20 to 30% too narrow, by our tests.", "The ground state's values with spin–orbit coupling are our DFT code's without it, plus the changes that VASP finds in r²SCAN, since our DFT code can't add it with our PAW files that hold 4f electrons in the core."], "values": {"electron_mass_mₑ": 2.0, "electron_masses_by_direction_mₑ": {"in the ab plane": 1.3, "along c": "over 50"}, "electron_density_of_states_mass_mₑ": 4.3, "effective_density_of_conduction_states_at_300_K_per_cm3": 2.2e+20, "conduction_bottom_at": "zone-boundary point k = (0.5, 0.5, 0)", "distance_to_the_next_conduction_band_eV": 1.41, "hole_mass_mₑ": 0.47, "hole_masses_by_direction_mₑ": {"in the ab plane": 0.32, "along c": 4.6}, "hole_density_of_states_mass_mₑ": 2.8, "effective_density_of_valence_states_at_300_K_per_cm3": 1.1e+20, "valence_top_at": "near k = (0.42, 0, 0)", "distance_to_the_next_valence_band_eV": 1.35}, "structure": {"cell": {"a": 3.932, "c": 12.508}, "sites": [["Tb", "4e", 0, 0, 0.3377], ["O", "4d", 0, 0.5, 0.25], ["Te", "2a", 0, 0, 0]], "relaxed_in": "r²SCAN", "starting_structure": "a measured one from the Crystallography Open Database"}, "ground_state": {"method": "r²SCAN", "program": "our DFT code", "energy_above_hull_meV_per_atom": 0, "magnetic_order_without_4f_moments": "none"}, "notes_on_the_results": {"notes": ["Electrons, whose edge lies at the zone-boundary point k = (0.5, 0.5, 0): 1.31 mₑ in the ab plane and 120 along c, with a harmonic mean of 1.96. Their density-of-states mass, with all bands and valleys, is 4.31 mₑ. At the edge's own wavevector, the next band lies 1.48 eV higher. Among the states within 0.1 eV of the edge, that vertical distance falls to about 1.41 eV."]}, "run_times": {"this_property": ["Our DFT code, r²SCAN single point with band energies, 6 runs (5 atoms, 100 k-points): from 6 s (bands at 60 k-points) to 9 s (bands at 256 k-points) on 4 vCPUs (AMD EPYC), summing to 45 s.", "BoltzTraP2, band interpolation and Boltzmann transport (5 atoms, 3 bands, 754 irreducible k-points): 30 s on 4 vCPUs (AMD EPYC).", "Together these used 5.0 vCPU-minutes."]}}